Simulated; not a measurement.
{"formula": "CaCoSi", "space_group": "P4/nmm", "property": "relaxed structure and formation energy", "method": {"name": "r²SCAN+rVV10", "program": "dft", "known_error": "On layered crystals in our tests, it missed measured formation enthalpies by 0.08 eV per atom and volumes by 1.9% on average."}, "notes": ["A learned potential took the relaxation's first steps, and DFT finished it. No distortion of lower symmetry was looked for, except any that an order of spins or orbitals brings, so the crystal may be unstable against one.", "The hull is built from a list of measured and predicted phases of these elements, in the same method. Most of those were relaxed by a learned potential and then loosely by DFT, which in a few left the potential's cell as it was.", "In our tests the cohesive energies of 22 transition metals missed by 0.4 eV per atom on average, and a compound carries its elements' errors in proportion.", "The states at the Fermi level are averaged over about 0.1 eV.", "Our list of phases has no other structure of this formula, so none was compared.", "r²SCAN puts the magnetic metals Cr, Fe and Co too low in energy beside many of their compounds, so one that has been made can seem unstable, most of all where that element is among its competing phases. In our tests, the formation energies of CoSb, Co₂P, Zr₂Co, HfCo₂, FeGe, FeSi and Cr₃Si lay about 0.1 to 0.2 eV per atom above measured ones, but those of Pt's alloys with Cr or Fe (CrPt₃, FePt, FePt₃ and Fe₃Pt) lay about as far below."], "caution": "Some of these results are doubtful; see the notes after them.", "values": {"formation_energy_eV_per_atom": -0.474, "energy_above_hull_meV_per_atom": 19, "cohesive_energy_eV_per_atom": 4.48, "band_gap_eV": 0.0, "states_at_fermi_level_per_eV_per_atom": 0.48, "unenhanced_sommerfeld_coefficient_mJ_per_K2_per_mol_of_atoms": 1.12, "density_g_per_cm3": 3.75, "volume_Å3_per_atom": 18.75, "magnetic_order": "none", "dimensions_of_bonding": 2, "is_polar": false, "nearest_neighbours_Å": {"Co–Si": 2.26, "Ca–Si": 2.99}, "neighbours": {"Ca": "4 Si at 2.99 Å, 4 Co at 3.07 Å and 8 Ca (4 at 3.86 and 4 at 3.89 Å) [1 more Si at 3.55 Å]", "Co": "4 Si at 2.26 Å, 4 Co at 2.73 Å and 4 Ca at 3.07 Å", "Si": "4 Co at 2.26 Å and 4 Ca at 2.99 Å [1 more Ca at 3.55 Å]"}, "shortest_distances_of_other_pairs_Å": {"Si–Si": 3.6}, "lowest_mixture_of_other_formulas": [{"formula": "CaCo2Si2", "space_group": "I4/mmm", "share_of_atoms": 0.556, "formation_energy_eV_per_atom": -0.555, "structure_is_from": "the Materials Project"}, {"formula": "Ca2Si", "space_group": "Pnma", "share_of_atoms": 0.333, "formation_energy_eV_per_atom": -0.555, "structure_is_from": "the Materials Project"}, {"formula": "Co", "share_of_atoms": 0.111}], "energy_above_that_mixture_meV_per_atom": 19}, "structure": {"origin_choice": 2, "cell": {"a": 3.861, "c": 7.546}, "sites": [["Ca", "2c", 0.25, 0.25, 0.316], ["Co", "2a", 0.75, 0.25, 0], ["Si", "2c", 0.25, 0.25, 0.845]], "relaxed_in": "r²SCAN+rVV10", "before_relaxation": {"source": "a calculated one from the Materials Project", "space_group": "P4/nmm", "origin_choice": 2, "cell": {"a": 3.879, "c": 7.583}, "sites": [["Ca", "2c", 0.25, 0.25, 0.3138], ["Co", "2a", 0.75, 0.25, 0], ["Si", "2c", 0.25, 0.25, 0.8466]]}}, "notes_on_the_results": {"notes": ["The strongest bonds, judged by their lengths, form layers, and the shortest contact between those is Ca–Ca at 3.89 Å.", "The formation energy is relative to fcc Ca, ferromagnetic fcc Co (lower in r²SCAN+rVV10 than its usual form) and diamond Si.", "The relaxed crystal is itself among the listed phases, one from the Materials Project, and the Materials Project or the COD lists a sample in its space group.", "No lower state came from starting with parallel or opposed spins.", "The Ca–Ca contact of 3.89 Å isn't counted as a bond, but is at most 5% longer than the bonds in Ca metal, so the crystal's bonding may well be three-dimensional after all."]}, "run_times": {"relaxation_and_ground_state": ["r²SCAN+rVV10 single point, 9 runs (6 atoms): from 3 s (392 k-points, light settings) to 66 s (384 k-points, spin-polarised, light settings) on 4 vCPUs, summing to 2.9 min.", "r²SCAN+rVV10 single point, 4 runs (12 atoms, spin-polarised, light settings): from 9 s (196 k-points) to 28 s (200 k-points) on 16 vCPUs (AMD EPYC), summing to 69 s.", "r²SCAN+rVV10 relaxation (6 atoms, 384 k-points, 9 steps): 35 s on 4 vCPUs (AMD EPYC).", "r²SCAN+rVV10 single point with band energies (6 atoms, 384 k-points, bands at 175 k-points): 9 s on 4 vCPUs (AMD EPYC).", "Together these used 33 vCPU-minutes."]}}